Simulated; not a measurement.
{"formula": "Ga4Sb3As", "space_group": "I-42m", "property": "point defect", "of": {"defect": "O on Sb's site", "site": ["Sb", "4d", 0, 0.5, 0.25]}, "method": {"name": "r²SCAN+rVV10 supercell at one k-point, searched from several starting structures in PBEsol, corrected for its size, and set against HSE06's band edges", "program": "VASP 6.6.1, with our DFT code for the band edges and the permittivity, and pydefect 0.10.1 for the correction", "known_error": "Twenty donors' levels were 0.15 eV from measured ones on average, but the seven deeper than 0.1 eV were 0.4 off and the worst 1.4; formation energies were 0.5 eV off for Schottky and Frenkel pairs, nearly all in halides, and a like calculation of neutral oxygen vacancies was 0.8 eV off."}, "notes": ["O₂ is taken as no richer than at 1000 K and 1 bar, and all else is at 0 K.", "Only the nearest neighbours are listed, so longer bonds may be left out.", "The remaining notes are on the crystal's structure and ground state.", "Without spin–orbit coupling, a narrow gap in r²SCAN+rVV10 of a compound of Sb, Te, Hg or Tl can be too wide as well as too narrow.", "With spin–orbit coupling a gap in r²SCAN+rVV10 is usually too narrow, so it needn't be nearer the real one than the gap without."], "caution": "Some of these results are doubtful; see the notes after them.", "structure": {"cell": {"a": 5.991, "c": 11.97}, "sites": [["Ga", "8i", 0.2371, 0.2371, 0.3794], ["Sb", "2a", 0, 0, 0], ["Sb", "4d", 0, 0.5, 0.25], ["As", "2b", 0, 0, 0.5]], "relaxed_in": "r²SCAN+rVV10", "starting_structure": "a calculated one from the Open Quantum Materials Database"}, "values": {"host_band_gap_eV": 0.87, "stable_charges": null, "transition_levels": [{"charges": "0/-1", "above_valence_band_eV": null, "below_conduction_band_eV": null}], "formation_energy_with_fermi_level_at_valence_band_top_eV": {"+1": 2.81, "0": null, "-1": 2.81, "-2": 4.0, "-3": 5.28}, "formation_energy_with_fermi_level_in_mid_gap_eV": null, "growth_for_these_energies": {"favours_the_defect": "most", "chemical_potentials_from_elements_at_0_K_eV": {"O": -3.59, "Sb": -0.41}, "in_equilibrium_with": ["the phases into which the crystal would decompose, in its place", "solid GaAs from the Materials Project", "solid GaO from our own calculations"]}}, "ground_state": {"method": "r²SCAN+rVV10", "program": "our DFT code", "energy_above_hull_meV_per_atom": 15, "magnetic_order": "none"}, "notes_on_the_results": {"notes": ["Charges from +1 to −3 were calculated, in a supercell of 48 atoms whose images lie 11.2 Å apart. There, at one mean-value k-point, away from Γ, VASP relaxed 18 defect structures with PBEsol, and then, with r²SCAN+rVV10, the best at each charge that the defect held. A relaxation stops, often at its first step in the second functional, once it is predicted to gain under 4 meV more in the first or 8 meV in the second, and that gain is counted. One that runs out of steps may have up to 50 meV left. The size correction (after Kumagai and Oba) uses a static permittivity of 14.6, from our DFT code's perturbation theory with r²SCAN. That functional gives this crystal a direct gap of only 0.52 eV, so the permittivity is a rough one, from a coarse k-mesh that avoids the points of high symmetry. Of two sites it is on the one that is lowest at a charge of +1, by 0.46 eV in PBEsol. Its other charges were started only there, and on another site its levels may differ.", "Aligned by the mean electrostatic potential, HSE06's valence-band top lies 0.14 eV below r²SCAN+rVV10's, and its conduction-band bottom 0.23 eV above r²SCAN+rVV10's, whose gap is 0.50 eV with the supercell's settings. These values leave out spin–orbit coupling, which narrows the ground state's gap by 0.19 eV. Unless it is said below, a deep level stays put while those edges move, so its depth changes by that edge's shift.", "It isn't known whether the defect can turn positive.", "At a charge of −1, it has 3 Ga at 1.95 to 2.06 Å, where Sb had 4 Ga at 2.63 Å (of which 1 Ga is now 3.29 Å away), and lies 0.9 Å off the site, and one Ga atom has moved 1.3 Å towards the defect's site.", "At a charge of +1 it or the atoms near it can rearrange, but the best such structure that was found misses being stable by 0.02 eV where it comes nearest: it has 4 Ga at 2.16 to 2.20 Å, where Sb had 4 Ga at 2.63 Å.", "These energies put the crystal 15 meV per atom above its competing phases of other formulas, which is within the functional's error, so it is taken as level with them, which narrows the chemical potentials' range or fixes them.", "The charge +1 would be stable if its energy weren't taken to move with the valence-band top from r²SCAN to HSE06. In our runs HSE06 gave about two thirds of such defects a positive charge, so any level near that band may be wrong, and +1 may be stable. The hole at a charge of 0 may then be deep, so that charge's energy and levels aren't settled. That charge may be the lowest in mid-gap, so the energy there isn't settled.", "These numbers aren't settled, and are only for information. The charges that came out stable are 0 and −1. With the Fermi level at the valence-band top, the formation energy came out at 2.79 eV at a charge of 0. Counted from the valence-band top, the runs put the level (0/−1) at 0.02 eV. In mid-gap the formation energy came out at 2.37 eV."]}, "run_times": {"this_property": ["Our DFT code, r²SCAN single point, 2 runs (8 atoms): 8 s (75 k-points) and 8 s (200 k-points) on 4 vCPUs (Intel Xeon 6975P-C).", "Our DFT code, r²SCAN single point with band energies, 3 runs (8 atoms): from 7 s (147 k-points, bands at 3 k-points) to 19 s (147 k-points, bands at 70 k-points) on 4 vCPUs, summing to 34 s.", "Our DFT code, HSE06 single point with band energies (8 atoms, 75 k-points, bands at 1 k-point): 43 s on 16 vCPUs (AMD EPYC).", "Our DFT code, r²SCAN DFPT permittivity and Born charges with their ground state (8 atoms, 75 k-points): 12 min on 4 vCPUs (AMD EPYC).", "Our DFT code, r²SCAN DFPT Γ-point phonons with their ground state (8 atoms, 75 k-points): 5.8 min on 16 vCPUs (AMD EPYC).", "pydefect, finite-size charge corrections, 19 runs: 2 to 3 s each on 4 vCPUs, summing to 39 s.", "Its runs, timed or not, include those on the perfect crystal, and any on an element, but not those behind its hull of competing phases."]}}